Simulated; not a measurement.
{"formula": "RbSi3BO8", "space_group": "C2", "property": "spin–orbit splittings at the band edges", "method": {"name": "r²SCAN with spin–orbit coupling", "program": "dft", "known_error": "In our tests on 11 semiconductors with no atom heavier than tellurium, r²SCAN's split-off energies were typically 5% under the measured ones (in Carrier and Wei, arXiv:cond-mat/0403409), while its gaps are usually too narrow, and its spin splittings have had only one test against measurement (Sakano et al., arXiv:1205.3005)."}, "notes": ["The bands, and so the gap, were made self-consistent with spin–orbit coupling, with no atom moved.", "Coordinates of k are in the reciprocal axes of the conventional cell.", "The remaining notes are on the crystal's structure and ground state.", "The gap in r²SCAN is typically 20 to 30% too narrow, by our tests."], "values": {"r²SCAN_gap_without_the_coupling_eV": 5.88, "r²SCAN_gap_with_the_coupling_eV": 5.88, "valence_top_at": "zone-boundary point k = (0.5, 0.5, −0.5)", "conduction_bottom_at": "Γ", "valence_spin_splitting_meV": 0, "valence_spin_splitting_coefficient_α_eV_Å": "under 0.05", "conduction_spin_splitting_meV": 0, "conduction_spin_splitting_coefficient_α_eV_Å": "under 0.05"}, "structure": {"cell": {"a": 8.672, "b": 12.394, "c": 6.905, "beta": 115.72}, "sites": [["Rb", "4c", 0.1882, 0, 0.8412], ["Si", "4c", 0.0085, 0.3219, 0.2342], ["Si", "4c", 0.0215, 0.7145, 0.2322], ["Si", "4c", 0.2305, 0.1278, 0.3432], ["B", "4c", 0.238, 0.8924, 0.3468], ["O", "2a", 0, 0.3587, 0], ["O", "2a", 0, 0.6737, 0], ["O", "4c", 0.0485, 0.1915, 0.2619], ["O", "4c", 0.0716, 0.8381, 0.2874], ["O", "4c", 0.1607, 0.6897, 0.7638], ["O", "4c", 0.1607, 0.3887, 0.4188], ["O", "4c", 0.1677, 0.6345, 0.3976], ["O", "4c", 0.1761, 0.3425, 0.7722], ["O", "4c", 0.1923, 0.0051, 0.2716]], "relaxed_in": "r²SCAN", "starting_structure": "a guess, made by putting other elements into another crystal's structure, and relaxing or resizing it with learned potentials"}, "ground_state": {"method": "r²SCAN", "program": "dft", "energy_above_hull_meV_per_atom": 1, "magnetic_order": "none"}, "notes_on_the_results": {"notes": ["Without the coupling, neither edge is a threefold level that lies clear of the other bands, so no split-off energy is given.", "Spins at the valence edge: the band's two branches lie within 1 meV of each other. Near the zone-boundary point k = (0.5, 0.5, −0.5) they have no splitting that is linear in k, or one with a coefficient under 0.05 eV Å. The fit gives about 0.009, which is too small to be resolved here.", "Spins at the conduction edge: the band's two branches lie within 1 meV of each other. Near Γ they have no splitting that is linear in k, or one with a coefficient under 0.05 eV Å. The fit gives about 0.005, which is too small to be resolved here."]}, "run_times": {"this_property": ["r²SCAN+SOC single point with band energies (26 atoms, 36 k-points, with a search for the band edges over many further k-points): 63 s on 16 vCPUs (AMD EPYC)."]}}